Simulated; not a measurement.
{"material": "amorphous Si₆₀N₂₁B₁₁H₈ at 2.279 g/cm³", "family": "covalent amorphous films", "design": {"base": "Si", "second": "N", "second_percent": 21, "third": "H", "third_percent": 8, "fourth": "B", "fourth_percent": 11, "packing": 91}, "nominal_atomic_percent": {"B": 11.0, "H": 8.0, "N": 21.0, "Si": 60.0}, "method": "One cell of this glass, which learned potentials quenched from the melt and DFT then relaxed. One cell's values scatter about the glass's. Springs hindered gas molecules from forming while it was hot, and where there is Si they also hinder any O from bonding to C or H. The density is an input. So fast a quench leaves far more dangling bonds than a real film has, and the composition may really crystallise or unmix. VASP then calculated the cells in r²SCAN+rVV10 at one k-point, without spin. A cell counts as relaxed if no force is over 0.15 eV/Å. A learned potential proposes how the ions follow a strain or a field, and directions in which it slides are pinned. That can leave one cell's modulus a fifth too high. The moduli are Voigt's averages, an upper bound. Neighbours are counted within 0.4 Å of the sum of their covalent radii but not across four-membered rings, and their means are over the atoms other than hydrogen. The mean bond length averages each kind of bond's median, and leaves out bonds to hydrogen. The formation energy is from the elements' crystals and molecules, whose runs had their own cutoff and k-meshes, with no correction. The electrons' responses are plain r²SCAN's. The spectrum is of independent electrons on a finer mesh, with the empty bands raised by HSE06's shift. The index is at 633 nm, from ε∞ in a finite field, with that spectrum's dispersion. A defect's absorption can pull a cell's index below √ε∞.", "check_against_measurements": {"summary": "Against measurements on deposited films, at their measured densities, this method's mean error, and its root-mean-square error in a change, were: Young's modulus 15% high and 31% (9 cases, and 4 with no value); index 31% high and 76% (10 cases, and 7 with no value); dielectric constant κ 4% low and 23% (13 cases, and 1 with no value). Over amorphous materials of all sorts, they were 1% high and 2% for 50 bond lengths, and 1% high and 13% for 53 coordination numbers. The index did no better than predicting no change. No formation energy or thermal conductivity was compared.", "properties": {"Young's modulus": {"bar": "missed, with an error in a change of 31%, against a bar of 22% and 143% for predicting no change", "least_change_taken_as_resolved": "37%"}, "dielectric constant κ": {"bar": "missed, with an error in a change of 23%, against a bar of 15% and 40% for predicting no change", "least_change_taken_as_resolved": "27%"}, "mean bond length": {"bar": "missed, with an error in a change of 2.7% among films, against a bar of 2% and 22% for predicting no change", "least_change_taken_as_resolved": "4%"}, "mean coordination number": {"bar": "missed, with an error in a change of 13% (15% among films), against a bar of 10% and 69% for predicting no change", "least_change_taken_as_resolved": "17%"}}, "failed": {"refractive index": "an error in a change of 76%, against a bar of 3.5% and 18% for predicting no change"}}, "caution": "Some of these results are doubtful; see the notes after them.", "atoms_in_the_cell": {"B": 11, "H": 9, "N": 22, "Si": 63}, "density_g_per_cm3": 2.279, "youngs_modulus_gpa": 110.58, "mean_coordination": 3.677, "mean_bond_length_angstrom": 2.072, "formation_energy_ev_per_atom": -0.182, "pressure_gpa": -1.521, "bulk_modulus_gpa": 76.973, "shear_modulus_gpa": 43.861, "hse06_gap_between_levels_at_gamma_ev": 0.151, "failures": ["It gave no response to a field. Its gap in r²SCAN is under 0.25 eV, which is too narrow for a finite field."], "structure_from_the_learned_potential": {"cubic_cell_side_angstrom": 11.713, "positions_angstrom": {"B": [[9.57, 11.014, 5.534], [9.814, 2.496, 1.718], [11.461, 11.552, 7.399], [9.706, 0.603, 3.355], [7.389, 3.064, 6.181], [6.528, 8.232, 5.802], [9.001, 11.102, 7.988], [7.273, 10.317, 6.74], [7.107, 0.935, 7.448], [7.649, 2.018, 2.82], [7.806, 9.082, 4.636]], "H": [[6.223, 7.092, 5.985], [11.21, 9.047, 6.931], [10.308, 2.438, 4.708], [11.541, 8.718, 11.626], [1.339, 10.121, 4.801], [7.867, 8.173, 5.661], [1.489, 6.426, 8.086], [4.125, 5.764, 8.307], [8.409, 8.212, 9.169]], "N": [[3.695, 9.765, 3.818], [8.043, 10.502, 5.431], [10.035, 11.285, 6.892], [0.627, 0.88, 6.86], [10.199, 11.16, 4.184], [6.333, 2.408, 3.397], [0.163, 10.811, 8.609], [8.89, 8.678, 3.78], [9.291, 10.675, 9.331], [6.389, 9.236, 6.87], [9.891, 10.063, 1.465], [7.564, 11.284, 7.747], [6.283, 8.763, 4.358], [6.291, 1.666, 8.37], [8.153, 5.753, 7.759], [10.634, 3.523, 1.037], [11.302, 8.523, 3.439], [5.739, 11.647, 4.427], [10.462, 1.365, 2.378], [8.369, 2.642, 1.737], [7.467, 1.529, 6.171], [8.318, 0.961, 3.545]], "Si": [[1.414, 10.995, 1.488], [0.953, 6.384, 10.778], [8.788, 4.22, 7.15], [4.348, 7.274, 9.232], [3.124, 11.662, 0.12], [7.408, 4.859, 9.158], [7.686, 3.397, 0.278], [0.319, 2.335, 7.906], [2.41, 0.952, 6.726], [1.443, 3.037, 3.427], [5.384, 10.131, 3.677], [7.33, 0.426, 4.848], [9.111, 6.792, 0.424], [4.044, 4.21, 7.635], [3.041, 0.709, 9.618], [7.157, 5.596, 0.778], [5.912, 10.395, 9.932], [5.745, 7.285, 3.348], [0.734, 6.222, 6.817], [5.0, 1.27, 3.491], [9.678, 5.364, 3.671], [5.109, 6.33, 11.469], [6.455, 3.772, 4.521], [10.809, 1.911, 9.909], [5.06, 0.554, 1.249], [9.218, 3.716, 10.137], [1.084, 7.771, 3.054], [0.498, 1.392, 2.005], [3.781, 5.983, 3.989], [4.008, 9.593, 11.144], [10.133, 7.547, 4.328], [0.25, 2.77, 0.084], [10.288, 5.999, 10.243], [4.272, 4.161, 5.319], [3.149, 2.16, 4.761], [10.671, 7.704, 6.644], [4.715, 8.2, 1.271], [3.285, 10.451, 7.08], [2.696, 4.743, 2.237], [6.243, 10.095, 1.468], [5.553, 2.42, 11.604], [11.102, 3.687, 4.625], [7.297, 5.537, 3.193], [0.976, 6.128, 1.405], [6.191, 3.338, 7.851], [5.134, 9.278, 8.084], [9.25, 6.971, 8.349], [10.125, 9.734, 3.153], [8.14, 9.677, 10.184], [2.426, 2.854, 8.735], [2.059, 7.088, 5.045], [2.344, 8.263, 9.968], [1.849, 10.381, 8.863], [3.925, 4.267, 0.228], [2.609, 9.42, 5.164], [1.906, 4.167, 10.7], [11.271, 10.128, 0.351], [8.506, 9.187, 0.757], [11.187, 4.225, 6.852], [10.818, 11.209, 9.958], [2.807, 9.226, 2.399], [5.406, 0.984, 9.707], [10.553, 5.224, 1.554]]}}, "structure_relaxed_by_dft": {"cubic_cell_side_angstrom": 11.713, "positions_angstrom": {"B": [[9.561, 11.002, 5.566], [9.815, 2.511, 1.745], [11.456, 11.512, 7.444], [9.711, 0.597, 3.366], [7.431, 3.032, 6.17], [6.528, 8.208, 5.796], [8.989, 11.13, 8.028], [7.266, 10.303, 6.735], [7.113, 0.92, 7.464], [7.638, 1.991, 2.815], [7.819, 9.065, 4.65]], "H": [[6.231, 7.067, 6.005], [11.274, 9.061, 6.858], [10.311, 2.418, 4.696], [11.52, 8.792, 11.602], [1.303, 10.018, 4.884], [7.872, 8.142, 5.676], [1.533, 6.422, 8.061], [4.14, 5.674, 8.245], [8.355, 8.079, 8.77]], "N": [[3.673, 9.76, 3.873], [8.058, 10.473, 5.447], [10.023, 11.268, 6.944], [0.661, 0.825, 6.934], [10.205, 11.169, 4.226], [6.316, 2.378, 3.38], [0.114, 10.79, 8.692], [8.915, 8.685, 3.8], [9.24, 10.831, 9.425], [6.369, 9.234, 6.847], [9.9, 10.103, 1.51], [7.552, 11.255, 7.762], [6.291, 8.734, 4.342], [6.37, 1.689, 8.406], [8.2, 5.73, 7.596], [10.639, 3.555, 1.087], [11.316, 8.501, 3.431], [5.733, 11.627, 4.457], [10.467, 1.363, 2.385], [8.368, 2.648, 1.75], [7.469, 1.481, 6.18], [8.311, 0.928, 3.535]], "Si": [[1.456, 11.049, 1.471], [0.935, 6.41, 10.804], [8.855, 4.187, 7.096], [4.397, 7.216, 9.174], [3.07, 11.678, 11.662], [7.451, 4.945, 9.081], [7.676, 3.406, 0.288], [0.377, 2.335, 7.899], [2.484, 0.816, 6.833], [1.463, 3.043, 3.444], [5.357, 10.111, 3.722], [7.329, 0.404, 4.851], [9.095, 6.847, 0.392], [4.07, 4.13, 7.639], [3.049, 0.822, 9.414], [7.15, 5.625, 0.747], [5.78, 10.446, 9.903], [5.763, 7.261, 3.293], [0.785, 6.2, 6.786], [4.98, 1.246, 3.513], [9.666, 5.355, 3.675], [5.075, 6.338, 11.471], [6.461, 3.734, 4.525], [10.856, 1.99, 9.904], [4.977, 0.517, 1.248], [9.207, 3.753, 10.133], [1.111, 7.786, 3.037], [0.509, 1.418, 2.025], [3.832, 5.928, 3.984], [3.911, 9.565, 11.093], [10.149, 7.533, 4.335], [0.256, 2.82, 0.11], [10.255, 6.041, 10.207], [4.278, 4.099, 5.327], [3.137, 2.098, 4.817], [10.736, 7.701, 6.614], [4.683, 8.259, 1.236], [3.228, 10.306, 7.106], [2.709, 4.742, 2.242], [6.192, 10.122, 1.51], [5.54, 2.406, 11.65], [11.102, 3.676, 4.614], [7.299, 5.498, 3.188], [0.998, 6.148, 1.407], [6.256, 3.359, 7.845], [5.123, 9.258, 8.063], [9.242, 6.968, 8.25], [10.162, 9.741, 3.188], [8.005, 10.139, 10.421], [2.4, 2.98, 8.853], [2.085, 7.016, 5.001], [2.336, 8.152, 9.818], [1.791, 10.29, 8.896], [3.917, 4.257, 0.234], [2.589, 9.308, 5.195], [1.884, 4.238, 10.75], [11.271, 10.189, 0.39], [8.488, 9.266, 0.832], [11.24, 4.209, 6.84], [10.814, 11.312, 10.035], [2.822, 9.267, 2.411], [5.388, 1.063, 9.691], [10.56, 5.273, 1.566]]}}, "notes_on_the_results": {"known_limit": "A later test found that the cells of amorphous Si₆₀N₂₁B₁₁H₈ at 2.279 g/cm³ (a packing of 91) have partly unmixed. On average, Si is 86% of the atoms in a cell's richer half and 41% in the other, where a random mix would give about 68% and 52%. The means over the cells may therefore depend on their size, and needn't be a uniform film's. "}, "run_times": ["melt and quenches on learned NEPs in LAMMPS, and an anneal on PET-MAD-S 1.6, 6 runs (105 to 109 atoms): 5,596 to 5,968 s each on 4 vCPUs (AMD EPYC).", "r²SCAN+rVV10 relaxation in VASP, 6 runs (105 to 109 atoms): 593 to 974 s each on 16 vCPUs (AMD EPYC, Intel Xeon).", "r²SCAN response to a field in VASP, with no result, 3 runs: 46 to 98 s each on 16 vCPUs (AMD EPYC, Intel Xeon).", "r²SCAN+rVV10 elastic constants in VASP, 6 runs (105 to 109 atoms): 882 to 1,234 s each on 16 vCPUs (AMD EPYC, Intel Xeon).", "HSE06 levels in VASP, 4 runs (105 atoms): 97 to 126 s each on 16 vCPUs (AMD EPYC, Intel Xeon).", "r²SCAN optical spectrum in VASP, 4 runs (105 atoms): 364 to 528 s each on 16 vCPUs (AMD EPYC, Intel Xeon).", "r²SCAN response to a field in VASP (105 atoms): 2,086 s on 16 vCPUs (AMD EPYC).", "r²SCAN+rVV10 force constants in VASP (105 atoms): 891 s on 16 vCPUs (AMD EPYC)."]}